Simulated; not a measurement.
{"title": "F₂ breaking the last Si–Si back bond of (*Si)SiF₃, on Si(111), with one H on each top Si atom", "sort": "cleavage of the last back bond", "process": "chemical etching, by neutral molecules or atoms in a vacuum, with no ions, light or solvent", "equation": "(*Si)SiF₃ + F₂(g) → *SiF + SiF₄(g)", "notation": "A star marks an atom that is bound to the rest of the solid, a dot a dangling bond, and (g) one molecule or atom in the gas.", "surface": "Si(111), with one H on each top Si atom. In place of one H, a further Si atom with F, F and F was bound to the surface.", "molecules": ["F₂, fluorine"], "series": [{"series": "A molecule breaks one of a surface atom's bonds (the proton's relay: none; the surface: Si(111), with one H on each top Si atom; the site: 1; the bond: to *Si (a back bond); the atom's end groups: F₃; the atom's bonds to the solid: 1; the added atom: Si)", "what_changes": "the etchant", "here": "F₂"}, {"series": "A molecule breaks one of a surface atom's bonds (the etchant: X₂; the proton's relay: none; the surface: Si(111), with one H on each top Si atom; the site: 1; the bond: to *Si (a back bond); the atom's end groups: X₃; the atom's bonds to the solid: 1; the added atom: Si)", "what_changes": "the halogen X", "here": "F"}], "method": {"slab": "The slab was cut from the bulk crystal, with 3 bilayers and an H-capped back. The lowest bilayer and its H are held. For this record DFT relaxed all but the 27 held atoms of the slab's 75 (Si₅₅H₁₇F₃), in a periodic cell of 11.53 by 11.53 Å at 120° (1.15 nm²) that is 25 Å high.", "dft": "Plane-wave PAW DFT, with a cutoff of 570 eV (around which the plane waves fade out), a 2×2 mesh of k-points shifted from Γ by 0.5 and 0.5 of a step, Gaussian smearing of 0.01 eV and a dipole correction. Each gas is one molecule in a box, at the same cutoff. Structures were converged on r²SCAN+rVV10's own forces, to 0.03 eV/Å unless a doubt says otherwise, by our optimiser, in which a learned potential only chooses the next point. Each energy is then a single point with a search for lower electronic states, magnetic ones included. The values in HSE06-D3(BJ), rev-vdW-DF2, RPBE and ωB97M-V are such single points on r²SCAN+rVV10's structures, and not those methods' own minima or saddles. RPBE has no dispersion term, so can put a state that dispersion binds, as it does a large adsorbed molecule, far too high.", "search": "Paths were searched with the potential PET-MAD (PET-MAD-S 1.6, learned from r²SCAN without spin), with D3(BJ) added. From 1 choice of reacting atoms it relaxed 80 poses with the bonds half made, tried to climb from 16 of them to saddles, and drove the bonds from 26 other starts, and found 0 paths. A path, or another reaction altogether, may exist. Beside those counts, a second search from 40 new starts, with another learned potential, offered DFT no further path. Paths that begin after some other reaction were refused. That was so for 5 of the first search's tries, so another reaction may come first. The lowest product was also sought by a second search, from new starts. In a further try DFT led the etchant to the bond along 2 open lines, which PET-MAD had helped to choose. On a line, one of the etchant's atoms was held near points 0.2 Å apart while the rest relaxed roughly, and was then let go. Saddles were sought freely from the humps of any line that ended as asked. Of 2 starts, none gave the step's new bonds with no other change, and 2 took the etchant to another atom or bond.", "zero_point_terms": "They are harmonic, from the vibrations of 12 atoms at and around the reacting bonds, with all the others held."}, "known_errors": ["Where 17 saddles from the same search were set against experiments, mostly for small molecules on silicon and metals, r²SCAN+rVV10's energy from the gas was off by 0.38 eV on average (70% of their mean size), and too low in 16. Against seven measured activation energies of eliminations from silanes, halodisilanes and germanes in the gas, r²SCAN+rVV10 with zero-point terms was off by 0.18 eV on average (8%), and missed our mark on the changes between like reactions (0.28 eV off, or about 100% of their mean size). On those molecules ωB97M-V (7%) and CCSD(T) (5%) met our marks. The highest step of one atom's removal didn't predict the measured activation energies of eight whole etches of Si and SiO₂, and missed our mark. Three of those, all by halogens or their atoms, had a stage for which no path to a stable product was found, and the other five were off by 0.8 eV on average (about 80%).", "In a random 44 steps with a whole barrier, a harder search from another seed moved that by a mean 0.04 eV (3%), and lowered no highest saddle by over 0.05 eV, but in two it found only a barrier 0.3 or 0.5 eV (5 or 48%) higher. Of eight with a partial or stray path, it lowered one by 1.05 eV (75% of those barriers' mean). Of 11 with no barrier, it gave a saddle in one. ", "Energies are electronic ones, extrapolated to no smearing, with no zero-point, thermal or entropy terms and no spin–orbit coupling. They hold for this slab and coverage, and the slab's size wasn't varied for this case."], "doubts": ["In this step both of the molecule's halves form new bonds. A step in which one atom is taken and the rest escapes as a radical wasn't searched, and may be easier."], "reacting_bonds": {"mechanism_searched": "The reacting Si atom gains F, and the Si atom from which it parts gains F.", "where_the_product's_search_began": "directly", "bonds_to_form": ["Si72–F76", "Si46–F77"], "bonds_to_break": ["F76–F77", "Si72–Si46"]}, "outcome": "No path for this step was found, so the barrier is unknown. The search ended thus: “The search with the potential found no path.” The product is the lowest that a separate search with the potential found, relaxed by DFT.", "values": [{"quantity": "barrier", "definition": "No path was found.", "eV": null}, {"quantity": "reaction energy", "definition": "The energy of the products apart less that of the reactants apart. It's negative where the step releases energy.", "eV": {"r²SCAN+rVV10": -7.91, "HSE06-D3(BJ)": -7.64, "rev-vdW-DF2": -7.5, "RPBE": -7.52, "ωB97M-V": -7.95}, "agreement": "The slab's 4 methods with dispersion agree on the sign, and span 0.45 eV, or 6% of r²SCAN+rVV10's value. RPBE, without dispersion, has the same sign as r²SCAN+rVV10.", "zero_point_term_to_add_eV": {"r²SCAN+rVV10": 0.07}}], "states": {"about": "All of these are r²SCAN+rVV10's, unless a key names another method. An atom's number is its place in the cell, and a bonded neighbour is any atom within about 1.3 times the sum of the covalent radii, which at a saddle can be a mere contact. Stiff vibrations are the harmonic ones above 1300 cm⁻¹, of the atoms around the reacting bonds alone. Bader's charges are left out where their basins were doubtful, and on a slab with covalent bonds between like atoms, where their signs can mislead. Löwdin's are on another scale, and are too positive by the electrons that their orbitals miss, as their mean shows. A slab's gap and edges are those of the whole thin slab at its k-points, surface states and underside included, so they aren't the material's own. Those points omit Γ, so they can overstate even the slab's gap, and serve only to compare states. Where a molecule has no bound empty level, its LUMO is a state of its box. The dipole is the whole cell's, and is positive where its positive end is on top.", "in_order": [{"state": "the surface before the step", "is": "a minimum", "lengths_Å": {"Si72–Si46": 2.32}, "stiff_vibrations_per_cm": [2158], "bonded_neighbours_Å": {"Si46": "Si72 2.32, Si37 2.35, Si45 2.35, Si43 2.35", "Si72": "F73 1.58, F75 1.58, F74 1.58, Si46 2.32"}, "loewdin_charges_e": {"Si46": -0.08, "Si72": 1.71, "mean of all atoms": 0.04}, "gap_eV": {"r²SCAN+rVV10": 1.42, "HSE06-D3(BJ)": 1.85}, "band_edges_from_the_vacuum_eV": {"r²SCAN+rVV10": {"highest_filled": -5.47, "lowest_empty": -4.05}, "HSE06-D3(BJ)": {"highest_filled": -5.73, "lowest_empty": -3.88}}, "dipole_e_Å": -0.27}, {"state": "the arriving gas", "is": "a molecule of F₂", "lengths_Å": {"F76–F77": 1.4}, "bonded_neighbours_Å": {"F76": "F77 1.40", "F77": "F76 1.40"}, "loewdin_charges_e": {"F76": 0.02, "F77": 0.02, "mean of all atoms": 0.02}, "homo_lumo_gap_eV": {"r²SCAN+rVV10": 4.73, "HSE06-D3(BJ)": 7.19}}, {"state": "the surface after the step", "is": "a minimum", "lengths_Å": {"Si46–F77": 1.62}, "stiff_vibrations_per_cm": [2155], "bonded_neighbours_Å": {"Si46": "F77 1.62, Si45 2.35, Si37 2.35, Si43 2.35", "F77": "Si46 1.62"}, "loewdin_charges_e": {"Si46": 0.7, "F77": -0.48, "mean of all atoms": 0.04}, "gap_eV": {"r²SCAN+rVV10": 1.41, "HSE06-D3(BJ)": 1.84}, "band_edges_from_the_vacuum_eV": {"r²SCAN+rVV10": {"highest_filled": -5.23, "lowest_empty": -3.82}, "HSE06-D3(BJ)": {"highest_filled": -5.48, "lowest_empty": -3.64}}, "dipole_e_Å": -0.13}, {"state": "the leaving gas", "is": "a molecule of SiF₄", "lengths_Å": {"Si72–F76": 1.56}, "bonded_neighbours_Å": {"Si72": "F75 1.56, F76 1.56, F74 1.56, F73 1.56", "F76": "Si72 1.56"}, "loewdin_charges_e": {"Si72": 2.19, "F76": -0.47, "mean of all atoms": 0.06}, "homo_lumo_gap_eV": {"r²SCAN+rVV10": 10.51, "HSE06-D3(BJ)": 11.53}}]}, "structures": {"about": "Positions in Å of the reacting groups and the atoms that hold them, with the vacuum along +z. The minima and saddles are r²SCAN+rVV10's. The slab is periodic in its plane, so two bonded atoms may be printed a cell apart.", "the surface before the step": "Si37 5.78 5.56 13.76; Si43 1.91 5.56 13.76; Si45 3.84 2.20 13.76; Si46 3.84 4.44 14.48; Si72 3.84 4.44 16.80; F73 5.12 3.71 17.40; F74 3.84 5.91 17.39; F75 2.58 3.71 17.40", "the surface after the step": "Si37 5.77 5.56 13.77; Si43 1.92 5.55 13.77; Si45 3.84 2.21 13.77; Si46 3.85 4.44 14.51; F77 3.85 4.44 16.12"}, "run_times": ["relaxations with the learned potential PET-MAD and D3(BJ) (75 atoms): 60 s on 8 vCPUs (AMD EPYC).", "r²SCAN+rVV10 relaxation, with the learned potential PET-MAD choosing the steps, 9 runs (72 to 77 atoms): 26 to 135 s each on 16 vCPUs (AMD EPYC, Intel Xeon).", "r²SCAN+rVV10 single point, with a search for lower electronic states, 11 runs (72 to 77 atoms): 44 to 318 s each on 16 vCPUs (AMD EPYC, Intel Xeon, Intel Xeon 6975P-C).", "search for the step's paths with the learned potential PET-MAD and D3(BJ), 2 runs (77 atoms): 711 to 3,562 s each on 16 vCPUs (AMD EPYC).", "starts for a second search with the learned potential PET-MAD and D3(BJ), 2 runs (77 atoms): 147 to 184 s each on 8 vCPUs (AMD EPYC, Intel Xeon).", "searches for saddles and their ends with a learned potential, and not DFT, 2 runs (77 atoms): 102 to 233 s each on one shared H100.", "search for the lowest product with the learned potential PET-MAD and D3(BJ) (77 atoms): 122 s on 16 vCPUs (AMD EPYC).", "r²SCAN+rVV10 relaxation of a molecule in the DFT code, with the learned potential PET-MAD choosing the steps, 3 runs (2 to 5 atoms): 16 to 26 s each on 8 vCPUs (AMD EPYC, Intel Xeon).", "r²SCAN+rVV10 single point of a molecule in the DFT code, with a search for lower electronic states, 3 runs (2 to 5 atoms): 18 to 21 s each on 8 vCPUs (AMD EPYC).", "first guesses at the step's saddles with the learned potential PET-MAD and D3(BJ) (77 atoms): 345 s on 16 vCPUs (AMD EPYC).", "relaxations with a learned potential, and not DFT (72 atoms): 11 s on one shared H100.", "checks of the proposed structures with the learned potential PET-MAD and D3(BJ) (77 atoms): 33 s on 8 vCPUs (AMD EPYC).", "rev-vdW-DF2 single point of a molecule in the DFT code, with a search for lower electronic states, 2 runs (2 to 5 atoms): 8 to 17 s each on 8 vCPUs (AMD EPYC).", "RPBE single point of a molecule in the DFT code, with a search for lower electronic states, 2 runs (2 to 5 atoms): 5 to 10 s each on 8 vCPUs (AMD EPYC).", "HSE06-D3(BJ) single point of a molecule in the DFT code, with a search for lower electronic states, 2 runs (2 to 5 atoms): 14 to 16 s each on 8 vCPUs (AMD EPYC).", "ωB97M-V single point of a molecule in the DFT code, with a search for lower electronic states, 2 runs (2 to 5 atoms): 33 to 40 s each on 8 vCPUs (AMD EPYC).", "rev-vdW-DF2 single point, with a search for lower electronic states, 3 runs (72 to 75 atoms): 37 to 53 s each on 16 vCPUs (AMD EPYC, Intel Xeon).", "RPBE single point, with a search for lower electronic states, 3 runs (72 to 75 atoms): 24 to 41 s each on 16 vCPUs (AMD EPYC).", "HSE06-D3(BJ) single point, with a search for lower electronic states, 2 runs (72 to 75 atoms): 13 s each on one H200.", "ωB97M-V single point, with a search for lower electronic states, 2 runs (72 to 75 atoms): 38 to 45 s each on one H200.", "r²SCAN+rVV10 force constants by finite differences in the DFT code, 5 runs (72 to 77 atoms): 264 to 1,312 s each on 16 vCPUs (AMD EPYC, AMD EPYC 9755, Intel Xeon 6975P-C).", "r²SCAN+rVV10 force constants by finite differences in the DFT code, 2 runs (2 to 5 atoms): 20 to 86 s each on 8 vCPUs (AMD EPYC).", "r²SCAN+rVV10 search for saddles and their ends in the DFT code, with the learned potential PET-MAD choosing the steps (77 atoms): 456 s on 16 vCPUs (Intel Xeon).", "HSE06-D3(BJ) single point, with a search for lower electronic states (75 atoms): 17 s on one H100.", "rev-vdW-DF2 single points on 2 structures in the DFT code, with a search for lower electronic states (77 atoms): 268 s on 16 vCPUs (Intel Xeon).", "RPBE single points on 2 structures in the DFT code, with a search for lower electronic states (77 atoms): 213 s on 16 vCPUs (AMD EPYC 9755).", "HSE06-D3(BJ) single points on 2 structures in the DFT code, with a search for lower electronic states (77 atoms): 1,375 s on 16 vCPUs (Intel Xeon).", "search for open lines to the bond with the learned potential PET-MAD and D3(BJ) (77 atoms): 683 s on 16 vCPUs (AMD EPYC).", "r²SCAN+rVV10 search for a direct attack in the DFT code, with the learned potential PET-MAD choosing the steps, 2 runs (77 atoms): 370 to 622 s each on 16 vCPUs (AMD EPYC, Intel Xeon)."]}